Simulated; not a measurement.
{"formula": "LaYMg2", "space_group": "P4/mmm", "property": "magnetic moments under pressure", "method": {"name": "r²SCAN, from cells of slightly less and more volume with the shape and atoms relaxed, at 0 K", "program": "dft", "known_error": "In our tests of r²SCAN on three strongly magnetic metals, the net moment's fall with pressure was within 12% of the measured one in two of them, but three times too small in YFe₂, and in 29 crystals whose d ln m/d ln V was 1 or more, another meta-GGA found no magnetic order in half, and typically differed by a factor of two in the rest."}, "caution": "The crystal's structure or ground state is in some doubt; see the notes after the results.", "structure": {"cell": {"a": 5.507, "c": 3.882}, "sites": [["La", "1a", 0, 0, 0], ["Y", "1c", 0.5, 0.5, 0], ["Mg", "2e", 0, 0.5, 0.5]], "relaxed_in": "r²SCAN", "starting_structure": "a calculated one from the Alexandria database"}, "values": {"log_moment_slope_with_log_volume": 2.75, "hydrostatic_bulk_modulus_GPa": 37.9}, "ground_state": {"method": "r²SCAN", "program": "dft", "energy_above_hull_meV_per_atom": 14, "magnetic_order": "antiferromagnetic"}, "notes_on_the_results": {"notes": ["With 2% less and more volume (steps of 0.02 in ln V), and the shape and atoms relaxed, in the same magnetic order, the pressure changes by +0.78 and −0.73 GPa, which is a bulk modulus of 37.9 GPa. Each 1% of volume changes a by 0.32% and c by 0.36%.", "The integral of the spin density's size, which is 0.14 μB per atom, changes by −5.61% when squeezed and by +5.40% when stretched, so d ln m/d ln V is 2.75.", "The remaining notes are on the crystal's structure and ground state.", "Another structure of this formula, one from the Materials Project in space group Fm-3m, lies 12 meV per atom below the crystal.", "Only some starts reach its moments, and DFT often gives such a metal moments that the real one lacks, so this one's may not be real."]}, "run_times": {"this_property": ["r²SCAN relaxation in a fixed cell, 7 runs (8 atoms, 400 k-points, spin-polarised, 1 step): 14 to 32 s each on 16 vCPUs (Intel Xeon), summing to 2.3 min."]}}